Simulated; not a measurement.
{"formula": "NbSeS", "space_group": "R3m", "property": "Bader charges", "method": {"name": "r²SCAN+rVV10, with Bader's analysis of the density", "program": "our DFT code", "known_error": "In our tests on over 100 crystals, our DFT code's and VASP's mean charges of an element differed by 0.01 e in the median, and by about 0.3 e at most, in perchlorates, where our DFT code's match a calculation with all the electrons."}, "notes": ["A Bader charge is not an oxidation state: in a salt it's usually smaller, and in an alloy it also counts how the atoms share the space.", "Our own script averages the atoms' charges, and gives any maximum of the density on a bond between two like atoms of a non-metal or metalloid to those atoms.", "The remaining notes are on the crystal's structure and ground state.", "r²SCAN+rVV10 can choose the wrong magnetic order, or give one to a crystal that really has none."], "caution": "The crystal's structure or ground state is in some doubt; see the notes after the results.", "values": {"mean_charges_e": {"Nb": 1.63, "Se": -0.72, "S": -0.91}, "mean_basin_volumes_Å3": {"Nb": 13.2, "Se": 25.9, "S": 23.8}}, "structure": {"cell": {"a": 3.404, "c": 18.809}, "sites": [["Nb", "3a", 0, 0, 0], ["Se", "3a", 0, 0, 0.4247], ["S", "3a", 0, 0, 0.2534]], "relaxed_in": "r²SCAN+rVV10", "starting_structure": "a calculated one from the Open Quantum Materials Database"}, "ground_state": {"method": "r²SCAN+rVV10", "program": "our DFT code", "energy_above_hull_meV_per_atom": 9, "magnetic_order": "antiferromagnetic"}, "notes_on_the_results": {"notes": ["The remaining notes are on the crystal's structure and ground state.", "In its magnetic order, a distortion shifts atoms by up to 0.01 Å, which is averaged out in the structure that is given.", "Calculated moments can open a gap as narrow as this crystal's in one that is really a metal, as r²SCAN's do in TaSe₂, though a real gap may also be wider."]}, "run_times": {"this_property": ["Our DFT code, r²SCAN+rVV10 single point with Bader charges (12 atoms, 1,200 k-points, spin-polarised): 3.3 min on 16 vCPUs (AMD EPYC)."]}}